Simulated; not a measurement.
{"formula": "MgB4O7", "space_group": "Cmcm", "property": "lattice thermal conductivity", "of": {"temperature_K": 600}, "method": {"name": "the phonons' Boltzmann equation with three-phonon, four-phonon and isotope scattering, and wave-like tunnelling between branches, on forces from r²SCAN", "program": "The DFT code, phono3py 4.13 and FourPhonon 1.3, with our own scripts for the force constants", "known_error": "In our test of r²SCAN near 300 K on 44 crystals that are bonded in three dimensions, it lay typically 13% above single crystals' measured values and 50% above polycrystals', and one in ten was off by a factor of 2."}, "notes": ["The conductivity is a mean over directions, for the perfect lattice as it is at 0 K, whether or not that survives to this temperature.", "The force constants were fitted to the forces in 58 randomly displaced supercells, with Born charges found by perturbation theory with r²SCAN.", "The strongest bonds set the cubic forces' share, which says little of a loosely held atom.", "The carriers' medians are weighted by the heat that each mode carries, and that of the free path needn't be the product of the other two. These medians follow whichever modes still carry the heat, so more scattering can raise them.", "Branches are counted from the lowest at each wavevector.", "The phonons' mesh has 294 wavevectors, and a listed mode's share of the heat is that of all its equivalent wavevectors together. The modes nearest Γ also stand for the longer waves that the mesh misses, so their shares, and those of the lowest frequencies, depend on the mesh.", "Tunnelling between branches is in the conductivity, and is left out of the shares of the heat and of the medians.", "The crystal is taken as perfectly ordered, and any mixing of its elements on one kind of site, as in a solid solution, would usually lower the conductivity, and greatly if their masses differ widely.", "An element's sites are numbered in the order in which the structure lists them.", "Wavevectors q are in the reciprocal axes of the conventional cell.", "The remaining notes are on the crystal's structure and ground state.", "The gap in r²SCAN is typically 20 to 30% too narrow, by our tests."], "values": {"conductivity_W_per_m_K": 15, "conductivity_by_axis_W_per_m_K": {"a": 13, "b": 14, "c": 18}, "isotopically_pure_conductivity_W_per_m_K": 15, "conductivity_in_100_nm_grains_W_per_m_K": 11, "conductivity_by_axis_within_one_100_nm_grain_W_per_m_K": {"a": 9.5, "b": 9.1, "c": 13}, "frequency_below_which_heat_is_carried_in_100_nm_grains_cm-1": {"50%": 171, "90%": 531}, "percent_of_heat_by_the_lowest_three_branches_in_100_nm_grains": 67, "lattice_thermal_diffusivity_mm2_per_s": 3.4, "isochoric_heat_capacity_MJ_per_m3_K": 4.36, "heat_carriers": {"median_free_path_nm": 32, "median_speed_km_per_s": 5.9, "median_lifetime_ps": 5.4, "percent_of_heat_capacity_that_carries_half_the_heat": 0.82}, "frequency_below_which_heat_is_carried_cm-1": {"50%": 139, "90%": 419}, "percent_of_heat_by_frequency_cm-1": {"0 to 100": 27, "100 to 200": 44, "200 to 300": 12, "300 to 400": 6, "400 to 500": 3, "500 to 600": 2, "600 to 700": 2, "over 700": 4}, "percent_of_heat_by_branch": {"1": 28, "2": 29, "3": 20, "4": 2, "5": 1, "6": 1, "7 to 72": 20}, "modes_that_carry_the_most_heat": [{"branch": 2, "at": "q = (0, 1/7, 0)", "equivalent_wavevectors": 2, "frequency_cm-1": 51, "speed_km_per_s": 6.8, "lifetime_ps": 55, "percent_of_heat": 3.9}, {"branch": 2, "at": "q = (0, 0, 1/7)", "equivalent_wavevectors": 2, "frequency_cm-1": 64, "speed_km_per_s": 6.8, "lifetime_ps": 33, "percent_of_heat": 3.3}, {"branch": 1, "at": "q = (1/3, 1/7, 0)", "equivalent_wavevectors": 4, "frequency_cm-1": 76, "speed_km_per_s": 6.0, "lifetime_ps": 21, "percent_of_heat": 2.9}, {"branch": 3, "at": "q = (1/3, 0, 0)", "equivalent_wavevectors": 2, "frequency_cm-1": 119, "speed_km_per_s": 11, "lifetime_ps": 9.0, "percent_of_heat": 2.8}, {"branch": 2, "at": "q = (1/3, 1/7, 1/7)", "equivalent_wavevectors": 8, "frequency_cm-1": 107, "speed_km_per_s": 6.5, "lifetime_ps": 9.7, "percent_of_heat": 2.7}, {"branch": 3, "at": "q = (0, 1/7, 1/7)", "equivalent_wavevectors": 4, "frequency_cm-1": 132, "speed_km_per_s": 11, "lifetime_ps": 6.5, "percent_of_heat": 2.6}, {"branch": 3, "at": "q = (0, 1/7, 0)", "equivalent_wavevectors": 2, "frequency_cm-1": 75, "speed_km_per_s": 10, "lifetime_ps": 16, "percent_of_heat": 2.5}, {"branch": 3, "at": "q = (1/3, 1/7, 0)", "equivalent_wavevectors": 4, "frequency_cm-1": 135, "speed_km_per_s": 10, "lifetime_ps": 5.5, "percent_of_heat": 2.2}], "heat_capacity_weighted_anharmonic_linewidth_percent_of_frequency": 1.6, "cubic_forces_at_classical_thermal_displacements_percent_of_harmonic": 14, "four_phonon_percent_of_heat_carrying_phonons_scattering": 5, "tunnelling_percent_of_conductivity": 8}, "structure": {"cell": {"a": 10.817, "b": 6.512, "c": 5.138}, "sites": [["Mg", "4c", 0, 0.2305, 0.25], ["B", "8e", 0.2968, 0, 0], ["B", "8g", 0.1174, 0.8045, 0.25], ["O", "4c", 0, 0.9181, 0.25], ["O", "8g", 0.219, 0.9761, 0.25], ["O", "16h", 0.1282, 0.3181, 0.5202]], "relaxed_in": "r²SCAN", "starting_structure": "a calculated one from the Alexandria database"}, "ground_state": {"method": "r²SCAN", "program": "dft", "energy_above_hull_meV_per_atom": 21, "magnetic_order": "none"}, "notes_on_the_results": {"notes": ["The conductivity would be 5% higher without four-phonon scattering, and unchanged in the relaxation-time approximation.", "Our own correction for the longest sound waves, which phono3py's mesh samples poorly, gives 14% of the conductivity.", "The grains' walls are taken to scatter every phonon. The conductivity in grains includes 1.2 W/(m K) of tunnelling, which was calculated again with the walls' scattering added to the modes' widths. The values by axis within one grain include tunnelling.", "Tunnelling isn't calculated again for the mean values without four-phonon scattering and with one isotope of each element, but is held at 1.2 W/(m K).", "By the fitted force constants, the lowest optical mode at Γ is 192 cm⁻¹, with 68% of its kinetic energy on O (50% on O3 and 17% on O2), 21% on Mg and 10% on B; and the lowest mode of the waves that double the cell, at the zone-boundary point q = (1, 0, 0), is 150 cm⁻¹, moving the atoms mostly along b, with 74% of its kinetic energy on O (45% on O3 and 26% on O2) and 24% on B (15% on B1). A mode can be low because its atoms are heavy, so these shares needn't show which atom is held most loosely.", "A separate calculation of its harmonic spectrum, by frozen waves, found no imaginary mode at its own wavevectors.", "The remaining notes are on the crystal's structure and ground state.", "The crystal lies 21 meV per atom above another structure of this formula, one from the Materials Project in space group Pbca."]}, "run_times": {"this_property": ["Drawing of randomly displaced supercells: 2 s on 4 vCPUs (AMD EPYC).", "r²SCAN single point, 46 runs: from 5 s (96 atoms, 4 k-points) to 14 s (120 atoms, 9 k-points) on 16 vCPUs (AMD EPYC), summing to 6.8 min.", "r²SCAN single point, 16 runs: from 6 s (72 atoms, 4 k-points) to 14 s (96 atoms, 3 k-points) on 4 vCPUs, summing to 2.6 min.", "r²SCAN DFPT permittivity and Born charges with their ground state (24 atoms, 75 k-points, further k-points of its own for the field's response): 10 s on 16 vCPUs (AMD EPYC).", "phono3py and FourPhonon, phonon Boltzmann transport with three-phonon scattering and randomly sampled four-phonon processes, after a fit of force constants to given forces (24 atoms, 294 three-phonon q-points): 7.2 min on 16 vCPUs (AMD EPYC).", "Together these used 4.0 vCPU-hours."]}}